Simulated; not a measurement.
{"formula": "Na2TlPuBr8", "space_group": "P2/m", "property": "band gap", "method": {"name": "HSE06, without phonons or spin–orbit coupling", "program": "dft", "known_error": "We have no test on such magnets, and in our tests on four magnetic dioxides of actinides HSE06 missed the measured gap by 0.3 eV on average."}, "notes": ["Whether the gap is direct is judged in the zone of the magnetic cell, which is twice as large as the crystal's primitive cell and folds its bands.", "Spin–orbit coupling, which is left out, may narrow this gap.", "In our tests on 202 insulators with thallium, it took 0.15 eV off the gap in the median, and up to 1.0.", "HSE06 with spin–orbit coupling isn't set up here for magnets.", "The remaining notes are on the crystal's structure and ground state.", "A partly filled 5f shell has several states in r²SCAN, and a calculation can end in one that is up to 0.1 eV per atom above the lowest, with another gap and another ranking of the magnetic orders.", "r²SCAN puts the filled 5f levels of plutonium too high and the empty ones too low, so the real gap may be much wider than r²SCAN's, as it was by 1.5 to 2 eV in our tests of three dioxides.", "r²SCAN+rVV10 can choose the wrong magnetic order, or give one to a crystal that really has none."], "caution": "Some of these results are doubtful; see the notes after them.", "structure": {"cell": {"a": 6.521, "b": 8.64, "c": 6.769, "beta": 93.01}, "sites": [["Na", "2i", 0, 0.2489, 0], ["Tl", "1g", 0.5, 0, 0.5], ["Pu", "1h", 0.5, 0.5, 0.5], ["Br", "2m", 0.2596, 0, 0.1683], ["Br", "2n", 0.2443, 0.5, 0.1543], ["Br", "4o", 0.2623, 0.2441, 0.6523]], "relaxed_in": "r²SCAN+rVV10", "starting_structure": "a calculated one from the Alexandria database"}, "values": {"band_gap_eV": 1.69, "gap_type": "direct", "least_direct_gap_eV": 1.69, "band_gap_with_spin_orbit_eV": null}, "ground_state": {"method": "r²SCAN+rVV10", "program": "dft", "energy_above_hull_meV_per_atom": 49, "band_gap_eV": 0.11, "band_gap_with_spin_orbit_eV": 0.0, "magnetic_order": "antiferromagnetic", "kind_of_order_is_decided_in_this_method": false}, "notes_on_the_results": {"notes": ["HSE06's state is the lower of two that were found with the d or f orbitals filled differently, by 2 meV per atom.", "The remaining notes are on the crystal's structure and ground state.", "The crystal's relaxation moved far from the starting structure.", "The ground state's moments on plutonium are the spins alone, without the orbital moments that spin–orbit coupling brings. The real moments on plutonium, and their order, may be quite different, or they may vanish.", "The magnetic order is undecided, since the lowest states are too close to rank with confidence."]}, "run_times": {"this_property": ["HSE06 single point with band energies, 2 runs (24 atoms, 12 k-points, bands at 4 k-points, spin-polarised): 23 to 36 min each on 32 vCPUs (Intel Xeon).", "PBEsol+U single point, 2 runs (24 atoms, 5 k-points, spin-polarised): 24 to 41 s each on 4 vCPUs (Intel Xeon).", "PBEsol+U search for the lowest filling of the orbitals (24 atoms, 5 k-points, spin-polarised, light settings): 4.5 min on 4 vCPUs (Intel Xeon).", "Together these used 32 vCPU-hours."]}}